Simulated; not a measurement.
{"material": "amorphous La₃₉Al₃₁Hf₃₀ oxide", "family": "amorphous high-κ oxides", "design": {"base": "La", "second": "Hf", "second_percent": 30, "third": "Al", "third_percent": 31, "fourth": null, "fourth_percent": 0, "nitrogen": 0}, "nominal_atomic_percent": {"Al": 11.7, "Hf": 11.32, "La": 14.72, "O": 62.26}, "method": "One cell of this glass, which learned potentials quenched from the melt and DFT then relaxed. One cell's values scatter about the glass's. Springs kept the hot anions from pairing. So fast a quench leaves more disorder than a real glass has, and the composition may really crystallise or unmix. VASP then calculated the cells in r²SCAN+rVV10 at one k-point, without spin. A cell counts as relaxed if no force is over 0.15 eV/Å. A learned potential proposes how the ions follow a strain or a field, and directions in which it slides are pinned. That can leave one cell's modulus a fifth too high. The moduli are Voigt's averages, an upper bound. Neighbours are counted within 1.32 times the cation's usual distance to its three nearest anions, and their means are over the cations. The mean bond length averages each kind of bond's median. The formation energy is from the elements' crystals and molecules, whose runs had their own cutoff and k-meshes, with no correction. The electrons' responses are plain r²SCAN's. The spectrum is of independent electrons on a finer mesh, with the empty bands raised by HSE06's shift. Tauc's line is fitted where α is 30,000 to 200,000 per cm, and no gap is given where it ends well below the cells' lowest transitions. The index is at 633 nm, from ε∞ in a finite field, with that spectrum's dispersion.", "check_against_measurements": {"summary": "Against measurements on dense films and bulk glasses of oxides and oxynitrides, this method's mean error, and its root-mean-square error in a change, were: density 1% low and 5% (45 cases); Young's modulus 18% low and 21% (29 cases); index 1% high and 3% (34 cases); dielectric constant κ 3% low and 37% (76 cases); Tauc gap 13% low and 23% (31 cases, and 1 with no value). Over amorphous materials of all sorts, they were 1% high and 2% for 50 bond lengths, and 1% high and 13% for 53 coordination numbers. No formation energy or thermal conductivity was compared.", "properties": {"density": {"bar": "met", "least_change_taken_as_resolved": "12%"}, "Young's modulus": {"bar": "missed, with an error in a change of 21% (23% among films), against a bar of 11% and 64% for predicting no change", "least_change_taken_as_resolved": "26%"}, "refractive index": {"bar": "missed, with an error in a change of 4.1% among films, against a bar of 3.5% and 19% for predicting no change", "least_change_taken_as_resolved": "7%"}, "dielectric constant κ": {"bar": "missed, with an error in a change of 37% (45% among films), against a bar of 15% and 90% for predicting no change", "least_change_taken_as_resolved": "57%"}, "Tauc gap": {"bar": "missed, with an error in a change of 23%, against a bar of 9% and 39% for predicting no change", "least_change_taken_as_resolved": "26%"}, "mean bond length": {"bar": "missed, with an error in a change of 2.7% among films, against a bar of 2% and 22% for predicting no change", "least_change_taken_as_resolved": "4%"}, "mean coordination number": {"bar": "missed, with an error in a change of 13% (15% among films), against a bar of 10% and 69% for predicting no change", "least_change_taken_as_resolved": "17%"}}}, "known_limit": "In the comparison with measurements, five of nine films with much La or Zr had a calculated κ of 1.6 to 1.8 times the measured one, though two of LaLuO₃ had a third too little. So a rise in κ that comes from adding either may not be real.", "atoms_in_the_cell": {"Al": 11, "Hf": 11, "La": 15, "O": 61}, "density_g_per_cm3": 6.388, "youngs_modulus_gpa": 111.596, "mean_coordination": 5.757, "mean_bond_length_angstrom": 2.22, "formation_energy_ev_per_atom": -3.628, "static_dielectric_constant": 17.331, "refractive_index": 1.951, "tauc_gap_ev": 5.71, "bulk_modulus_gpa": 98.452, "shear_modulus_gpa": 42.559, "electronic_dielectric_constant": 3.711, "hse06_gap_between_levels_at_gamma_ev": 5.526, "failures": [], "structure_from_the_learned_potential": {"cubic_cell_side_angstrom": 11.174, "positions_angstrom": {"Al": [[1.368, 8.389, 3.817], [2.403, 4.32, 8.274], [3.181, 10.507, 0.557], [3.007, 10.698, 3.785], [4.08, 8.133, 2.235], [5.293, 8.784, 10.603], [0.673, 2.865, 6.936], [9.954, 6.856, 2.974], [9.97, 9.479, 8.759], [9.657, 3.345, 5.748], [7.816, 5.764, 5.007]], "Hf": [[5.867, 0.973, 9.484], [4.963, 5.941, 6.526], [4.635, 10.172, 6.916], [1.819, 5.582, 0.78], [11.168, 5.511, 9.502], [2.686, 1.107, 8.99], [0.995, 10.542, 6.444], [10.286, 3.597, 1.522], [7.113, 2.893, 0.574], [0.026, 8.978, 0.656], [7.327, 2.594, 3.71]], "La": [[5.006, 5.029, 2.671], [2.408, 2.368, 1.566], [8.385, 6.43, 0.196], [7.596, 3.956, 8.18], [6.905, 8.056, 8.188], [10.473, 0.215, 3.288], [8.094, 10.118, 0.801], [4.684, 5.089, 10.068], [8.355, 0.426, 6.567], [2.479, 7.902, 8.612], [10.542, 7.535, 6.307], [10.449, 1.789, 9.671], [4.368, 2.351, 5.731], [6.917, 8.843, 4.282], [1.868, 4.847, 4.496]], "O": [[3.914, 0.473, 10.543], [7.261, 1.573, 8.231], [3.456, 5.683, 7.806], [0.624, 6.492, 7.873], [6.436, 1.543, 5.09], [1.041, 4.511, 2.289], [5.617, 7.582, 2.832], [1.349, 1.29, 10.411], [1.119, 1.221, 7.497], [8.577, 2.431, 2.089], [4.534, 8.141, 7.099], [1.852, 9.518, 11.135], [5.683, 9.985, 9.275], [5.933, 2.729, 2.238], [0.363, 6.897, 3.831], [3.476, 4.333, 0.844], [7.06, 4.568, 3.979], [3.04, 6.778, 1.851], [2.19, 5.477, 9.89], [6.73, 6.856, 5.86], [3.045, 8.929, 3.437], [8.816, 4.833, 6.091], [9.494, 11.139, 8.726], [6.28, 5.859, 8.475], [0.367, 6.887, 11.149], [1.337, 8.672, 5.563], [9.055, 2.088, 4.725], [4.032, 5.769, 4.807], [3.292, 3.005, 9.062], [9.852, 2.555, 7.313], [6.556, 4.94, 0.646], [2.745, 10.297, 7.797], [9.746, 8.793, 10.337], [10.327, 10.56, 5.691], [6.613, 9.879, 6.45], [0.34, 9.241, 7.972], [6.93, 8.212, 10.882], [3.353, 3.243, 3.652], [1.576, 0.132, 4.6], [0.631, 3.823, 8.457], [9.494, 7.972, 1.694], [5.993, 3.001, 10.003], [4.316, 7.511, 9.994], [4.492, 9.323, 0.926], [9.211, 5.686, 9.281], [4.592, 0.913, 7.791], [5.685, 4.068, 6.601], [8.138, 10.367, 3.138], [0.24, 4.147, 11.1], [10.245, 10.762, 0.901], [3.055, 0.157, 2.13], [9.531, 5.331, 2.194], [0.136, 3.557, 5.378], [6.993, 0.872, 0.003], [8.807, 7.077, 4.318], [0.478, 9.325, 2.653], [2.349, 3.542, 6.6], [8.949, 3.342, 10.944], [4.204, 10.843, 5.091], [8.976, 8.606, 7.568], [0.184, 2.029, 2.128]]}}, "structure_relaxed_by_dft": {"cubic_cell_side_angstrom": 11.141, "positions_angstrom": {"Al": [[1.399, 8.352, 3.8], [2.375, 4.305, 8.258], [3.169, 10.492, 0.553], [3.007, 10.69, 3.789], [4.064, 8.119, 2.228], [5.261, 8.763, 10.572], [0.649, 2.84, 6.926], [9.929, 6.836, 2.969], [9.932, 9.427, 8.732], [9.625, 3.325, 5.719], [7.79, 5.737, 4.996]], "Hf": [[5.844, 0.988, 9.459], [4.948, 5.946, 6.518], [4.627, 10.145, 6.92], [1.804, 5.577, 0.777], [11.126, 5.491, 9.46], [2.67, 1.093, 8.956], [1.001, 10.494, 6.431], [10.262, 3.594, 1.518], [7.095, 2.895, 0.568], [0.034, 8.958, 0.643], [7.3, 2.555, 3.682]], "La": [[5.0, 5.016, 2.659], [2.41, 2.374, 1.547], [8.368, 6.429, 0.188], [7.59, 3.943, 8.161], [6.89, 8.033, 8.178], [10.449, 0.217, 3.28], [8.076, 10.096, 0.785], [4.659, 5.054, 10.022], [8.337, 0.41, 6.544], [2.467, 7.867, 8.587], [10.512, 7.519, 6.265], [10.407, 1.734, 9.689], [4.364, 2.356, 5.722], [6.898, 8.818, 4.266], [1.868, 4.823, 4.486]], "O": [[3.912, 0.491, 10.521], [7.238, 1.569, 8.196], [3.435, 5.655, 7.78], [0.625, 6.434, 7.808], [6.428, 1.524, 5.088], [1.021, 4.507, 2.286], [5.609, 7.55, 2.8], [1.35, 1.278, 10.404], [1.095, 1.199, 7.494], [8.562, 2.432, 2.068], [4.519, 8.103, 7.085], [1.856, 9.497, 11.067], [5.622, 9.948, 9.219], [5.904, 2.706, 2.218], [0.366, 6.878, 3.822], [3.469, 4.361, 0.851], [7.045, 4.527, 3.971], [2.977, 6.79, 1.88], [2.163, 5.455, 9.849], [6.713, 6.838, 5.838], [3.068, 8.927, 3.448], [8.798, 4.819, 6.082], [9.436, 11.081, 8.729], [6.261, 5.851, 8.451], [0.368, 6.888, 11.09], [1.366, 8.633, 5.549], [9.035, 2.066, 4.692], [4.022, 5.752, 4.795], [3.272, 2.996, 9.051], [9.815, 2.529, 7.284], [6.545, 4.934, 0.639], [2.731, 10.27, 7.785], [9.692, 8.745, 10.312], [10.298, 10.488, 5.67], [6.591, 9.854, 6.428], [0.341, 9.196, 7.958], [6.904, 8.205, 10.84], [3.352, 3.237, 3.637], [1.568, 0.138, 4.602], [0.61, 3.795, 8.445], [9.487, 7.967, 1.699], [5.962, 2.992, 9.971], [4.291, 7.468, 9.998], [4.477, 9.31, 0.926], [9.17, 5.684, 9.236], [4.557, 0.927, 7.774], [5.683, 4.067, 6.591], [8.12, 10.368, 3.133], [0.246, 4.15, 11.072], [10.228, 10.752, 0.861], [3.05, 0.17, 2.13], [9.491, 5.323, 2.186], [0.136, 3.536, 5.357], [6.99, 0.871, 11.133], [8.786, 7.049, 4.308], [0.516, 9.29, 2.627], [2.33, 3.511, 6.592], [8.928, 3.337, 10.887], [4.192, 10.835, 5.097], [8.948, 8.581, 7.522], [0.192, 2.026, 2.119]]}}, "run_times": ["melt and quench on the learned potential PET-MAD-S 1.6 (with VASP's single points, to correct its pressure), 6 runs (98 to 101 atoms): 5,148 to 9,460 s each on 4 vCPUs (AMD EPYC).", "r²SCAN+rVV10 relaxation in VASP, 6 runs (98 to 101 atoms): 529 to 2,645 s each on 16 vCPUs (AMD EPYC).", "r²SCAN response to a field in VASP, 4 runs (98 to 101 atoms): 1,614 to 2,492 s each on 16 vCPUs (AMD EPYC, Intel Xeon).", "r²SCAN+rVV10 force constants in VASP, 4 runs (98 to 101 atoms): 1,047 to 2,842 s each on 16 vCPUs (AMD EPYC, Intel Xeon).", "r²SCAN+rVV10 elastic constants in VASP, 6 runs (98 to 101 atoms): 1,766 to 3,369 s each on 16 vCPUs (AMD EPYC).", "HSE06 levels in VASP, 4 runs (98 to 101 atoms): 410 to 474 s each on 16 vCPUs (AMD EPYC).", "r²SCAN optical spectrum in VASP, 4 runs (98 to 101 atoms): 899 to 1,871 s each on 16 vCPUs (AMD EPYC)."]}